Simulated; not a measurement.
{"formula": "EuRh3B2", "space_group": "P6/mmm", "property": "orbital make-up of the electronic states", "method": {"name": "r²SCAN, with Löwdin's projections of the states", "program": "our DFT code", "known_error": "In our tests on 61 crystals, our DFT code and VASP agreed within 0.05 eV on a centre and 1 point on a share nine times in ten, but another choice of orbitals often changes a share by 10 to 60% of itself, and typically moves a centre by 0.1 eV, or by 0.3 for an early metal's d and 0.7 for a metal's p."}, "notes": ["Our DFT code projects the states on free atoms' orbitals, made orthogonal by Löwdin's method, and our own script averages over energy, so counts and shares are approximate.", "A shell's centre is the mean energy of the middle 80% of its filled states, over all its element's atoms, and its marks are the means around their 10% and 90% points. Its count includes its share of the bonds, so a formally empty shell has one too.", "Energies are from the Fermi level, and states are counted down to −12 eV, or −17 for Eu 5d and B 2p. A shell may have gaps between its marks, so its centre is a mean and needn't be a level. Weight in a distant band can pull a mark far out, and the centre too.", "Densities of states are of both spins, and are converged to about 5%, except beside narrow peaks and in dips. Those at the Fermi level are averaged over about 0.1 eV, so beside a steep edge they take in its tail.", "The rest of the states lies in shells that aren't named, such as most elements' outer s, or in no orbital, as between the atoms. Most metals' empty p shells aren't projected on, so their neighbours' counts and shares take in part of that weight.", "The d shell of Eu is wide enough to take in part of the neighbours' states, so its weight in the filled states and at the Fermi level can be too high.", "These states are calculated without spin–orbit coupling, which would split Eu 4f.", "The remaining notes are on the crystal's structure and ground state.", "r²SCAN puts Eu's filled 4f levels too high, which narrows the gap of a compound of divalent Eu or closes it, and its volume can be 5% too small. It also binds trivalent Eu too weakly, by about 0.6 eV for each Eu atom beyond its usual error, in our test against measurement.", "r²SCAN can choose the wrong magnetic order in a metal."], "values": {"filled_shells": {"Eu 5d": {"electrons_per_atom": 1.7, "centre_eV": -3.35, "lower_mark_eV": -7.8, "upper_mark_eV": -0.9}, "Eu 4f": {"electrons_per_atom": 6.8, "centre_eV": -0.44, "lower_mark_eV": -0.8, "upper_mark_eV": -0.2}, "Rh 4d": {"electrons_per_atom": 8.2, "centre_eV": -3.37, "lower_mark_eV": -6.2, "upper_mark_eV": -1.5}, "B 2p": {"electrons_per_atom": 2.3, "centre_eV": -4.5, "lower_mark_eV": -6.6, "upper_mark_eV": -1.6}}, "states_at_the_fermi_level_per_eV_per_atom": 0.42, "mean_states_per_eV_per_atom_in_ranges_from_the_fermi_level": {"−1.5 to 0 eV": 1.05, "−0.3 to 0 eV": 1.08, "0 to 0.3 eV": 0.39, "0 to 1.5 eV": 0.46}, "shares_at_the_fermi_level_percent": {"Eu 4f": 47, "Rh 4d": 31, "B 2p": 10, "Eu 5d": 6, "the rest": 6}, "states_at_the_fermi_level_per_eV_per_atom_of_its_element": {"Eu 5d": 0.16, "Eu 4f": 1.19, "Rh 4d": 0.26, "B 2p": 0.13}}, "structure": {"cell": {"a": 5.609, "c": 2.929}, "sites": [["Eu", "1a", 0, 0, 0], ["Rh", "3g", 0.5, 0, 0.5], ["B", "2c", "1/3", "2/3", 0]], "relaxed_in": "r²SCAN", "starting_structure": "a measured one from the Crystallography Open Database"}, "ground_state": {"method": "r²SCAN", "program": "our DFT code", "energy_above_hull_meV_per_atom": 0, "magnetic_order": "ferromagnetic"}, "notes_on_the_results": {"notes": ["Within 1.5 eV of the Fermi level the density of states, per eV and atom and averaged over about 0.1 eV, is highest (2.56) at −0.45 eV. It stays above half of that from −0.68 to −0.18 eV. Within 1.5 eV of the Fermi level it is lowest (0.30) at −1.00 eV."]}, "run_times": {"this_property": ["Our DFT code, r²SCAN single point with density of states (6 atoms, 588 k-points, 4,312-point k-mesh for the density of states, spin-polarised): 24 s on 16 vCPUs (AMD EPYC)."]}}